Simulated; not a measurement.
{"formula": "NiP5O14", "space_group": "P2_1/c", "property": "refractive index and optical absorption", "method": {"name": "r²SCAN+U by independent particles, moved to HSE06's gap, without excitons, local fields, phonons or spin–orbit coupling", "program": "dft", "known_error": "We have no test on magnets, and in our tests on 54 other crystals with direct gaps over 1.2 eV, it missed the refractive index measured below the gap by 3% on average."}, "notes": ["HSE06 can hold up moments and open a false gap in a compound that is really a metal, as many with one d electron or a mixed valence are.", "The onsets share the error of HSE06's gap. In our tests on 44 magnetic insulators of 3d metals, HSE06 missed the measured gap, mostly an edge of absorption, by 0.7 eV on average, and was usually too wide.", "Coordinates of k are in the reciprocal axes of the conventional cell.", "The remaining notes are on the crystal's structure and ground state.", "In our tests on oxides of divalent Mn or Ni, the gap in r²SCAN with a U was mostly too narrow, by up to 1.8 eV.", "r²SCAN+U can choose the wrong magnetic order, or give one to a crystal that really has none."], "caution": "Some of these results are doubtful; see the notes after them.", "values": {"refractive_index_at_long_wavelengths": 2.15, "electronic_permittivity": 4.62, "refractive_index_at_589_nm": 1.46, "refractive_index_at_589_nm_by_polarisation": {"along b": 1.32, "perpendicular to the bc plane": 1.43, "along c": 1.62}, "birefringence_at_long_wavelengths": 0.558, "birefringence_at_589_nm": 0.305, "abbe_number": null, "onset_of_direct_absorption_at_1_per_μm_eV": 0.89, "onset_above_band_gap_eV": 0.02, "onset_of_direct_absorption_at_10_per_μm_eV": 0.95, "direct_absorption_at_589_nm_per_μm": 1.7, "efficiency_of_an_ideal_solar_cell_0.5_μm_thick_by_direct_absorption_percent": 26.9}, "structure": {"cell": {"a": 9.615, "b": 8.158, "c": 15.119, "beta": 121.75}, "sites": [["Ni", "4e", 0.1998, 0.2081, -0.0017], ["P", "4e", 0.0561, 0.2203, 0.6451], ["P", "4e", 0.1507, 0.5585, 0.6428], ["P", "4e", 0.2783, 0.5945, 0.9675], ["P", "4e", 0.305, 0.067, 0.8371], ["P", "4e", 0.4093, 0.7244, 0.8383], ["O", "4e", 0.0307, 0.6865, 0.6268], ["O", "4e", 0.101, 0.1655, 0.5712], ["O", "4e", 0.1092, 0.1025, 0.189], ["O", "4e", 0.1206, 0.1125, 0.7447], ["O", "4e", 0.1335, 0.7222, 0.8991], ["O", "4e", 0.1793, 0.5083, 0.5598], ["O", "4e", 0.2174, 0.0759, 0.4367], ["O", "4e", 0.2938, 0.6236, 0.3042], ["O", "4e", 0.3111, 0.0785, 0.9368], ["O", "4e", 0.3238, 0.6036, 0.7454], ["O", "4e", 0.3643, 0.6277, 0.0819], ["O", "4e", 0.3996, 0.6424, 0.9297], ["O", "4e", 0.4272, 0.1527, 0.8215], ["O", "4e", 0.4214, 0.2429, 0.1292]], "relaxed_in": "r²SCAN+U (U = 2.4 eV on Ni)", "starting_structure": "a calculated one from the Alexandria database"}, "ground_state": {"method": "r²SCAN+U", "program": "dft", "energy_above_hull_meV_per_atom": 64, "magnetic_order": "ferromagnetic", "kind_of_order_is_decided_in_this_method": false}, "notes_on_the_results": {"notes": ["Every transition is moved up by 0.54 eV, which makes the least direct gap 0.89 eV, as in HSE06. That is also its band gap, to within 0.02 eV.", "The transition across r²SCAN+U's least direct gap, at a point near k = (0.24, 0, −0.03), is forbidden or nearly so: its Kane energy 2|p|²/m is under 0.01 eV. No transition at that point up to 3.0 eV higher has a mean Kane energy of 1 eV. But absorption is strong just above that gap, so the transition across the least direct gap doesn't describe the edge.", "The polarisations' onsets lie close together: their spread, from where one reaches 1 per μm to where all do, is 0.04 eV.", "Up to 8 eV, the mean ε₂, smoothed by 0.1 eV, has peaks of 8.4 at 1.0 eV, 0.57 at 2.5 eV, 0.28 at 3.4 eV and 0.39 at 7.0 eV.", "Light of 589 nm lies above the direct gap, so the index there is the real part of a complex one, which we haven't tested and which can change fast with the wavelength. The mean index rises by 0.1027 from 656 to 486 nm, for an Abbe number of 4.5, which doesn't count, since the crystal absorbs at or near those wavelengths.", "Sunlight (AM1.5G) offers 52.1 mA/cm² above the band gap of 0.88 eV, of which a film 500 nm thick on a mirror, with no reflection at its front, absorbs 49.4. With only the radiative loss of a perfect absorber with that gap, a film's efficiency would be 26.9%. That is as uncertain as the absorption near the edge.", "The shift exceeds the gap that it corrects, so the strength of the absorption near the edge is uncertain. Where that absorption is strong, the index is uncertain too, even at long wavelengths. In a magnet one shift for all transitions is crude, and those within an ion's own shell, which colour many such crystals, are missing.", "The remaining notes are on the crystal's structure and ground state.", "The magnetic order is undecided, since the lowest states are too close to rank with confidence."]}, "run_times": {"this_property": ["HSE06 single point with band energies, 2 runs (80 atoms, 6 k-points, bands at 9 k-points, spin-polarised): 3.5 to 3.6 min each on 32 vCPUs (Intel Xeon).", "PBEsol+U single point, 2 runs (80 atoms, 4 k-points, spin-polarised): 18 to 26 s each on 4 vCPUs (AMD EPYC).", "PBEsol+U search for the lowest filling of the orbitals (80 atoms, 4 k-points, spin-polarised, light settings): 7.1 min on 4 vCPUs (AMD EPYC).", "r²SCAN+U single point with independent-particle optics (80 atoms, 48 k-points, 502 bands, k·p interpolation between the k-points, spin-polarised): 5.8 min on 16 vCPUs (Intel Xeon).", "r²SCAN+U single point with independent-particle optics (80 atoms, 48 k-points, 1 k-point for the optics, 110 empty bands, spin-polarised): 4.9 min on 16 vCPUs (AMD EPYC).", "Together these used 7.2 vCPU-hours."]}}